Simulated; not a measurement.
{"title": "SiH₂Cl₂(g) → SiH₂Cl* + Cl*, at the two atoms of one dimer (bare Si and bare Si) on otherwise H-covered Si₀.₂₅Ge₀.₇₅(001)-2×1, strained to the lattice of Si (−3.0%)", "sort": "dissociative adsorption", "process": "epitaxy on Si₀.₂₅Ge₀.₇₅ from the vapour, or its doping, pretreatment or contamination", "equation": "SiH₂Cl₂(g) → SiH₂Cl* + Cl*", "surface": "H-covered Si₀.₂₅Ge₀.₇₅(001)-2×1, strained to the lattice of Si (−3.0%): rows of dimers, eight to a cell. Each dangling bond bears H, except at the reacting site. The site is the two atoms of one dimer (Si and Si), which are bare. What it costs to uncover a site isn't counted. In the equation, * marks a group on the surface.", "molecules": ["dichlorosilane"], "series": [{"series": "dissociative adsorption, as the crystal changes (reaction: SiH₂Cl₂(g) → SiH₂Cl* + Cl*; face: (001)-2×1; cover of the other sites: H; strain: that of growth on Si; at the two atoms of one dimer (bare Si and bare Si))", "what_changes": "the crystal", "here": "Si₀.₂₅Ge₀.₇₅"}, {"series": "dissociative adsorption, as the strain changes (reaction: SiH₂Cl₂(g) → SiH₂Cl* + Cl*; crystal: Si₀.₂₅Ge₀.₇₅; face: (001)-2×1; cover of the other sites: H; at the two atoms of one dimer (bare Si and bare Si))", "what_changes": "the strain", "here": "that of growth on Si"}, {"series": "dissociative adsorption, as the reaction changes (crystal: Si₀.₂₅Ge₀.₇₅; face: (001)-2×1; cover of the other sites: H; strain: that of growth on Si; at the two atoms of one dimer (bare Si and bare Si))", "what_changes": "the reaction", "here": "SiH₂Cl₂(g) → SiH₂Cl* + Cl*"}], "method": {"slab": "The slab has 7 atomic layers, and was built, before its strain, at the weighted mean of the r²SCAN+rVV10 lattice constants of Si and Ge. Its atoms are in one fixed random arrangement, apart from the site's, and other arrangements would give other values. Its lowest two layers are held, as is the underside's ending of H. The top's reconstruction and cover were chosen, and weren't tested against others. For this record DFT relaxed all but the 64 held atoms of the slab's 158 (Ge₈₃Si₂₉H₄₆), in a periodic cell of 15.37 by 15.37 Å at 90° (2.36 nm²) that is 27.5 Å high. Any DFT that went into making the slab beforehand, as for its lattice constants, was done in our DFT code, another plane-wave PAW code.", "dft": "Plane-wave PAW DFT in VASP 6.6.1, with a cutoff of 500 eV, the single k-point (0.25, 0.25), Gaussian smearing of 0.02 eV and a dipole correction. Each gas is one molecule in a box, at the same cutoff. The PAW datasets are VASP's Cl_h, Ge_d, H_GW and Si, whose projectors are applied in real space on slabs. Structures were converged on r²SCAN+rVV10's own forces, to 0.03 eV/Å unless a doubt says otherwise, by our optimiser, in which a learned potential only chooses the next point. Each energy is then a single point from a fresh start, with its total moment held at a whole number. Where a closed shell on a slab had orbitals that polarise easily, or a narrow gap, a start with opposed moments was tried too, and a triplet if that won, if the gap was narrow or, in r²SCAN+rVV10, if one atom had filled and empty levels close together. A molecule with a small gap was tried at other total moments. Other methods began from r²SCAN+rVV10's moments, and on a slab kept an open shell's total. The lowest state is given, and that search can miss a lower one. The values in HSE06-D3(BJ), rev-vdW-DF2 and RPBE are such single points on r²SCAN+rVV10's structures, and not those methods' own minima or saddles. RPBE has no dispersion term, so can put a state that dispersion binds, as it does a large adsorbed molecule, far too high. Short launches in RPBE start each run, seed its spins, and print the charges of r²SCAN+rVV10's orbitals, which they then hold still. Their energies and forces, of which VASP can warn, aren't used.", "search": "Paths were searched with the potential PET-MAD (PET-MAD-S 1.6, learned from r²SCAN without spin), with D3(BJ) added. From 2 choices of reacting atoms it relaxed 112 poses with the bonds half made, tried to climb from 18 of them to saddles, and drove the bonds from 10 other starts, and found 9 paths, repeats included. 4 of the lowest paths were then tried in DFT. The record gives one that runs downhill from the gas if there is one, and otherwise the lowest, preferring those without side reactions. Each saddle has a negative curvature in DFT, and was followed down on both sides. A lower path, or another reaction altogether, may exist. Any barrier between the gas and the path's start wasn't searched for in DFT.", "zero_point_terms": "They are harmonic, from the vibrations of 11 atoms at and around the reacting bonds, with all the others held. Each is for r²SCAN+rVV10's own states, and needn't suit a method whose value is between others. DFT's are from central differences of 0.03 Å, which soften the turning of an X–H, so that a free H₂'s or HF's reads up to about 200i cm⁻¹. "}, "known_errors": ["This sort of step missed our check against measurements. Against 3 measured activation energies of hydrides' and HCl's sticking on Si(001) and Ge(001), with zero-point terms added and the lowest of our mechanisms for each, r²SCAN+rVV10 was off by 0.33 eV on average (98% of their mean size), and too low in each. On the same structures the error was 0.26 eV (77%) in HSE06-D3(BJ), 0.21 eV (62%) in rev-vdW-DF2, 0.19 eV (57%) in RPBE. An apparent activation energy of sticking is only a rough measure of the saddle's energy from the gas. These checks, and any counts of repeated searches, are from calculations in our DFT code, another code. On our DFT code's structures for 81 cases, VASP's barriers and energies differed from that code's by a mean 0.016 eV in r²SCAN+rVV10 (1.4% of their mean size), by 0.009 eV or less in HSE06-D3(BJ) and RPBE (under 1%), and by 0.031 eV in rev-vdW-DF2 (3%). In the 38 quickest of 64 cases that were repeated whole, r²SCAN+rVV10's values differed by a median 0.013 eV (1%). But three of those searches ended with another path or site, and had values up to fourfold, or 1.5 eV, apart.", "In 94 random steps of this kind, a second search with two to four times the tries found a path more than 0.1 eV lower, or one with no barrier, in 6, where barriers averaged 1.0 eV. Six slower ones hadn't ended, and neither search can find a mechanism that wasn't among its routes.", "In our DFT code, a finer k-mesh moved barriers and reaction energies by under 0.01 eV on average (under 1%), and by 0.17 eV at most.", "Energies are electronic ones, extrapolated to no smearing, with no zero-point, thermal or entropy terms and no spin–orbit coupling. They hold for this slab and coverage, and the slab's size wasn't varied for this case."], "reacting_bonds": {"site_and_mechanism": "SiH₂Cl goes to a surface Si atom and Cl to the other", "bonds_to_form": ["Si159–Si12", "Cl160–Si11"], "bonds_to_break": ["Si159–Cl160"]}, "outcome": "One saddle was found on the path.", "values": [{"quantity": "barrier", "definition": "The energy of the saddle less that of the path's start.", "eV": {"r²SCAN+rVV10": 0.08, "HSE06-D3(BJ)": 0.05, "rev-vdW-DF2": 0.12, "RPBE": 0.12}, "agreement": "The slab's 3 methods with dispersion span 0.07 eV.", "zero_point_term_to_add_eV": {"r²SCAN+rVV10": -0.01}}, {"quantity": "saddle's energy from the gas", "definition": "The energy of the saddle less that of the reactants apart. It's negative where the saddle lies below the gas's level.", "eV": {"r²SCAN+rVV10": -0.32, "HSE06-D3(BJ)": -0.49, "rev-vdW-DF2": -0.27, "RPBE": 0.3}, "agreement": "The slab's 3 methods with dispersion agree on the sign, and span 0.22 eV, or 69% of r²SCAN+rVV10's value. RPBE, without dispersion, has the opposite sign to r²SCAN+rVV10.", "zero_point_term_to_add_eV": {"r²SCAN+rVV10": 0.0}}, {"quantity": "reverse barrier", "definition": "The energy of the saddle less that of the path's end.", "eV": {"r²SCAN+rVV10": 2.08, "HSE06-D3(BJ)": 2.08, "rev-vdW-DF2": 1.89, "RPBE": 1.85}, "agreement": "The slab's 3 methods with dispersion span 0.19 eV, or 9% of r²SCAN+rVV10's value.", "zero_point_term_to_add_eV": {"r²SCAN+rVV10": -0.02}}, {"quantity": "largest rise", "definition": "Each method's own largest rise from one state to a later one, between the reactants and the products, among the states that it calculated. In r²SCAN+rVV10 it's from the path's start to the saddle.", "eV": {"r²SCAN+rVV10": 0.08, "HSE06-D3(BJ)": 0.05, "rev-vdW-DF2": 0.12, "RPBE": 0.3}, "agreement": "The slab's 3 methods with dispersion span 0.07 eV.", "zero_point_term_to_add_eV": {"r²SCAN+rVV10": -0.01}}, {"quantity": "adsorption energy", "definition": "The energy of the path's start less that of the reactants apart. It's negative where the gas binds, before it reacts. Only places near the reacting sites were searched.", "eV": {"r²SCAN+rVV10": -0.4, "HSE06-D3(BJ)": -0.54, "rev-vdW-DF2": -0.39, "RPBE": 0.18}, "agreement": "The slab's 3 methods with dispersion agree on the sign, and span 0.15 eV, or 38% of r²SCAN+rVV10's value. RPBE, without dispersion, has the opposite sign to r²SCAN+rVV10.", "zero_point_term_to_add_eV": {"r²SCAN+rVV10": 0.01}}, {"quantity": "reaction energy", "definition": "The energy of the path's end less that of the reactants apart. It's negative where the step releases energy. The product is the minimum in which this path ends, and may not be the lowest.", "eV": {"r²SCAN+rVV10": -2.4, "HSE06-D3(BJ)": -2.58, "rev-vdW-DF2": -2.16, "RPBE": -1.54}, "agreement": "The slab's 3 methods with dispersion agree on the sign, and span 0.42 eV, or 17% of r²SCAN+rVV10's value. RPBE, without dispersion, has the same sign as r²SCAN+rVV10.", "zero_point_term_to_add_eV": {"r²SCAN+rVV10": 0.02}}], "rate_constants": {"about": "log₁₀ of rates in s⁻¹ over one saddle at one site, by harmonic transition-state theory. Each takes its method's energies, and r²SCAN+rVV10's quantum vibrations of the atoms that the zero-point terms cover, with those under 50 cm⁻¹ raised to that. The spread is that of the methods with dispersion. It isn't the whole error, since tunnelling, other paths, anharmonic motion and the other atoms' entropy are left out. None is given where a barrier is too low for the theory, or from a molecule that the method binds by under 3kT. They haven't been checked against measurements, and aren't rates of growth or etching.", "tables": [{"of": "From the gas over the saddle. It's for a free site and an ideal gas at 1 Torr, and holds while adsorbed molecules mostly desorb again. None is given where they would mostly fill the site.", "rates": [{"celsius": 300, "log10_per_second": {"r²SCAN+rVV10": 3.3, "HSE06-D3(BJ)": null, "rev-vdW-DF2": 3.0, "RPBE": -2.1}}, {"celsius": 400, "log10_per_second": {"r²SCAN+rVV10": 3.1, "HSE06-D3(BJ)": 4.4, "rev-vdW-DF2": 2.7, "RPBE": -1.6}, "spread_in_decades": 1.7}, {"celsius": 500, "log10_per_second": {"r²SCAN+rVV10": 2.9, "HSE06-D3(BJ)": 4.0, "rev-vdW-DF2": 2.6, "RPBE": -1.2}, "spread_in_decades": 1.4}]}, {"of": "From the path's start over the saddle. The molecule can desorb instead, so this doesn't rank gases by how readily they react.", "rates": [{"celsius": 300, "log10_per_second": {"r²SCAN+rVV10": 11.1, "HSE06-D3(BJ)": 11.3, "rev-vdW-DF2": 10.7, "RPBE": null}, "spread_in_decades": 0.6}, {"celsius": 400, "log10_per_second": {"r²SCAN+rVV10": 11.2, "HSE06-D3(BJ)": 11.4, "rev-vdW-DF2": 10.9, "RPBE": null}, "spread_in_decades": 0.5}, {"celsius": 500, "log10_per_second": {"r²SCAN+rVV10": 11.2, "HSE06-D3(BJ)": 11.4, "rev-vdW-DF2": 11.0, "RPBE": null}, "spread_in_decades": 0.4}]}, {"of": "Backwards from the path's end over the saddle.", "rates": [{"celsius": 300, "log10_per_second": {"r²SCAN+rVV10": -5.9, "HSE06-D3(BJ)": -6.0, "rev-vdW-DF2": -4.3, "RPBE": -3.9}, "spread_in_decades": 1.7}, {"celsius": 400, "log10_per_second": {"r²SCAN+rVV10": -3.2, "HSE06-D3(BJ)": -3.3, "rev-vdW-DF2": -1.8, "RPBE": -1.5}, "spread_in_decades": 1.5}, {"celsius": 500, "log10_per_second": {"r²SCAN+rVV10": -1.2, "HSE06-D3(BJ)": -1.3, "rev-vdW-DF2": 0.0, "RPBE": 0.3}, "spread_in_decades": 1.3}]}]}, "notes": ["A separate search over sites and conformers found no product of this equation alone that lies more than 0.05 eV below this path's.", "HSE06-D3(BJ)'s exact exchange is on VASP's coarser grid (PRECFOCK = Fast). "], "states": {"about": "All of these are r²SCAN+rVV10's, unless a key names another method. An atom's number is its place in the cell, and a bonded neighbour is any atom within about 1.3 times the sum of the covalent radii, which at a saddle can be a mere contact. Energies count from the surface before the step, with any arriving gas far away. An imaginary wavenumber is from DFT's curvature along a direction that the optimiser's model gave, so its size is roughly a lower limit. Stiff vibrations are the harmonic ones above 1300 cm⁻¹, of the atoms around the reacting bonds alone. A slab's gap and edges are those of the whole thin slab at its k-points, surface states and underside included, so they aren't the material's own. Those points omit Γ, so they can overstate even the slab's gap, and serve only to compare states. Where a molecule has no bound empty level, its LUMO is a state of its box. The dipole is the whole cell's, and is positive where its positive end is on top. Bader's charges are left out where their basins were doubtful, and on a slab with covalent bonds between like atoms, where their signs can mislead. Hirshfeld's are on another scale, and are usually several times smaller. ", "in_order": [{"state": "the surface before the step", "is": "a minimum", "bonded_neighbours_Å": {"Si11": "Si12 2.31, Ge23 2.34, Ge27 2.36", "Si12": "Si11 2.31, Ge24 2.41, Ge28 2.42"}, "hirshfeld_charges_e": {"Si11": 0.09, "Si12": -0.08}, "gap_eV": {"r²SCAN+rVV10": 1.16, "HSE06-D3(BJ)": 1.54}, "band_edges_from_the_vacuum_eV": {"r²SCAN+rVV10": {"highest_filled": -4.99, "lowest_empty": -3.83}, "HSE06-D3(BJ)": {"highest_filled": -5.16, "lowest_empty": -3.62}}, "dipole_e_Å": 0.17}, {"state": "the arriving gas", "is": "a molecule of SiH₂Cl₂", "lengths_Å": {"Si159–Cl160": 2.04}, "stiff_vibrations_per_cm": [2264, 2277], "bonded_neighbours_Å": {"Si159": "H163 1.47, H162 1.47, Cl161 2.04, Cl160 2.04", "Cl160": "Si159 2.04"}, "hirshfeld_charges_e": {"Si159": 0.35, "Cl160": -0.11}, "homo_lumo_gap_eV": {"r²SCAN+rVV10": 7.41, "HSE06-D3(BJ)": 8.05}}, {"state": "the path's start", "is": "a minimum", "energy_eV": -0.4, "lengths_Å": {"Si159–Si12": 3.67, "Cl160–Si11": 2.75, "Si159–Cl160": 2.09}, "stiff_vibrations_per_cm": [2275, 2305], "bonded_neighbours_Å": {"Si11": "Ge23 2.36, Ge27 2.37, Si12 2.36", "Si12": "Si11 2.36, Ge24 2.42, Ge28 2.42", "Si159": "H163 1.47, H162 1.47, Cl161 2.04, Cl160 2.09", "Cl160": "Si159 2.09"}, "hirshfeld_charges_e": {"Si11": 0.09, "Si12": -0.09, "Si159": 0.35, "Cl160": -0.01}, "gap_eV": {"r²SCAN+rVV10": 1.46, "HSE06-D3(BJ)": 1.85}, "dipole_e_Å": 0.37}, {"state": "the saddle", "is": "a saddle", "energy_eV": -0.32, "lengths_Å": {"Si159–Si12": 2.92, "Cl160–Si11": 2.35, "Si159–Cl160": 2.19}, "angles_deg": {"Cl160–Si159–Si12": 83, "Si159–Cl160–Si11": 100}, "stiff_vibrations_per_cm": [2249, 2305], "bonded_neighbours_Å": {"Si11": "Cl160 2.35, Si12 2.35, Ge23 2.36, Ge27 2.36", "Si12": "Si11 2.35, Si159 2.92, Ge24 2.39, Ge28 2.40", "Si159": "H163 1.47, H162 1.47, Cl161 2.09, Cl160 2.19, Si12 2.92", "Cl160": "Si159 2.19, Si11 2.35"}, "hirshfeld_charges_e": {"Si11": 0.08, "Si12": -0.07, "Si159": 0.31, "Cl160": 0.05}, "gap_eV": {"r²SCAN+rVV10": 1.74, "HSE06-D3(BJ)": 2.14}, "dipole_e_Å": 0.1}, {"state": "the path's end", "is": "a minimum", "energy_eV": -2.4, "lengths_Å": {"Si159–Si12": 2.33, "Cl160–Si11": 2.08, "Si159–Cl160": 3.93}, "stiff_vibrations_per_cm": [2204, 2217], "bonded_neighbours_Å": {"Si11": "Cl160 2.08, Ge23 2.37, Ge27 2.37, Si12 2.39", "Si12": "Si159 2.33, Si11 2.39, Ge24 2.37, Ge28 2.37", "Si159": "H162 1.48, H163 1.48, Cl161 2.06, Si12 2.33", "Cl160": "Si11 2.08"}, "hirshfeld_charges_e": {"Si11": 0.1, "Si12": 0.0, "Si159": 0.23, "Cl160": -0.1}, "gap_eV": {"r²SCAN+rVV10": 1.78, "HSE06-D3(BJ)": 2.18}, "dipole_e_Å": 0.02}]}, "structures": {"about": "Positions in Å of the reacting groups and the atoms that hold them, with the vacuum along +z. The slab is periodic in its plane, so two bonded atoms may be printed a cell apart. The minima and saddles are r²SCAN+rVV10's.", "the path's start": "Si11 8.78 7.71 15.12; Si12 11.04 7.74 15.78; Ge23 7.80 5.75 14.25; Ge24 11.45 5.88 14.29; Ge27 7.82 9.65 14.16; Ge28 11.41 9.52 14.20; Si159 9.01 6.73 18.67; Cl160 7.53 7.72 17.57; Cl161 8.05 5.73 20.16; H162 9.65 5.76 17.77; H163 9.88 7.76 19.24", "the saddle": "Si11 8.65 7.72 15.18; Si12 10.95 7.72 15.69; Ge23 7.78 5.74 14.24; Ge24 11.46 5.86 14.28; Ge27 7.81 9.66 14.14; Ge28 11.42 9.54 14.20; Si159 9.94 7.44 18.42; Cl160 8.01 7.80 17.44; Cl161 9.08 7.17 20.30; H162 10.45 6.09 18.13; H163 10.72 8.66 18.62", "the path's end": "Si11 8.43 7.73 15.42; Si12 10.83 7.71 15.46; Ge23 7.80 5.78 14.24; Ge24 11.47 5.80 14.23; Ge27 7.82 9.65 14.17; Ge28 11.44 9.61 14.18; Si159 11.57 7.60 17.67; Cl160 7.66 7.76 17.35; Cl161 11.00 9.27 18.72; H162 10.98 6.41 18.33; H163 13.05 7.51 17.73"}, "run_times": ["relaxations with the learned potential PET-MAD and D3(BJ) (158 atoms): 40 s on 8 vCPUs (AMD EPYC).", "search for the step's paths with the learned potential PET-MAD and D3(BJ) (163 atoms): 2,021 s on 16 vCPUs (AMD EPYC).", "search for the lowest product with the learned potential PET-MAD and D3(BJ) (163 atoms): 356 s on 16 vCPUs (AMD EPYC).", "single points of a molecule or a capped cluster in HSE06-D3(BJ), ωB97M-V, r²SCAN+rVV10, in a triple-zeta basis, in PySCF (5 atoms): 26 s on 8 vCPUs (Intel Xeon)."]}